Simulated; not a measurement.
{"material": "amorphous Sc₀.₇Zr₀.₃O₁.₆₅ on Si", "family": "amorphous insulators on silicon, germanium and other cubic channels", "design": {"channel": "Si", "host": "Sc", "guest": "Zr", "share": 0.3, "nitrogen": 0}, "what": "one periodic stack of amorphous Sc₀.₇Zr₀.₃O₁.₆₅ and Si(001), with two interfaces", "formula": "Sc30Zr13O87Si88", "method": "A stack is periodic, with two abrupt interfaces on Si(001), and has no native oxide, interlayer, hydrogen or fixed charge. The insulator has just enough extra anions to take the electrons of the faces' cut bonds. The insulator was melted and quenched between the faces by the learned potential PET-MAD, with every mass set to 25 u, under restraints that keep the channel whole, its back bonds free of anions, the anions apart and the film unpolarised. Then r²SCAN relaxed it for up to about eight steps at one k-point, with the channel's inner planes held, and lined up the two sides by the potentials at their atoms. The insulator's edges are medians over 6 cells of the glass alone, which PET-MAD quenched and r²SCAN relaxed. They are from PBE0 with 1/ε∞ of exact exchange, in one snapshot of PET-MAD's zero-point and 300 K vibrations. The channel's edges are HSE06's at r²SCAN's lattice, with the valence edge raised as spin–orbit coupling raises r²SCAN's. The code is our DFT code, but for the channel's lattice and spin–orbit shift and the glass's ε∞, which are VASP's.", "check_against_measurements": {"summary": "This method failed its check, against internal photoemission from one group on 12 channels and photoemission from seven groups on silicon. Between channels, a change in the insulator's conduction edge over the channel's valence edge was 0.68 eV off (root mean square), where 0.5 was allowed and predicting no change gives 0.70. A change of insulator was 0.69 eV off for electrons, against 0.64, and 0.87 for holes, against 0.92. Without silica, both were about twice as far off as predicting no change. Against internal photoemission, the conduction edges of insulators other than silica lay 0.5 eV too low on silicon, on average, and 0.5 eV too high on germanium. Barriers for holes were 0.7 eV too high on average, and Al₂O₃'s and HfO₂'s on silicon 0.9 to 2.3 eV too high. Nine of the alloy channels weren't compared, SiGe among them. The channel's gap, which the barrier for electrons subtracts, is unchecked, as are the density, the permittivity and the bonds.", "properties": {}}, "caveats": ["The potential feels no long-range field, and it sets where the ions near the interface end up, and so the interface's dipole. Melting eight pairs again in r²SCAN moved their mean barriers by up to 0.7 eV, and the standard errors leave that out.", "A stack has a gap if r²SCAN gives it over 0.3 eV at its one k-point. The others are averaged in, and the mean is unsound if they are the majority.", "By our own rule, a cell is partly crystallised if its cations' strongest Bragg peak is over half a perfect crystal's. Glassy ones have 0.15 to 0.4 of it, and some lie between.", "The hybrid's gaps of these glasses can miss those of real films by about 2 eV either way. Silica's is 9.9 eV against a measured 8.9 (Afanas'ev and Stesmans, 2000)."], "against_photoemission": "This very pair wasn't compared. In the check's Sc₂O₃ on Si, the insulator's conduction edge over the channel's valence edge is 0.33 eV below one group's measured value, and the barrier for holes is 0.51 eV above what follows from that group's gap of the insulator. This design may miss by another amount.", "this_stack": {"electron_barrier_ev": 1.584, "hole_barrier_ev": 3.126, "r2scan_gap_at_one_k_point_ev": 1.325}, "mean_of_all_stacks": {"electron_barrier_ev": 1.398, "hole_barrier_ev": 3.311, "percent_with_a_gap": 100.0}, "partly_crystallised": false, "strongest_bragg_peak_of_the_cations": 0.376, "mean_atom_of_the_channel_faces": {"bonds_to_insulator_anions": 2.0, "bonds_to_insulator_cations": 0.0, "bonds_along_the_face": 0.0, "share_with_under_four_bonds": 0.0}, "largest_force_left_ev_angstrom": 0.702, "quench_ps": 14.1, "structure_from_learned_potential": {"lattice_angstrom": [[10.88, 0.0, 0.0], [0.0, 10.88, 0.0], [0.0, 0.0, 29.548]], "sites_fractional": [["Si", 0.0268, 0.0139, 0.4602], ["Si", 0.2305, 0.229, 0.4651], ["Si", 0.9946, 0.4669, 0.4657], ["Si", 0.2725, 0.7684, 0.4551], ["Si", 0.4899, 0.9718, 0.4656], ["Si", 0.773, 0.2662, 0.4565], ["Si", 0.5253, 0.5113, 0.4611], ["Si", 0.7292, 0.7285, 0.4633], ["Si", 0.1293, 0.3677, 0.4151], ["Si", 0.3817, 0.1237, 0.4209], ["Si", 0.1294, 0.8762, 0.412], ["Si", 0.3798, 0.6181, 0.415], ["Si", 0.6284, 0.3737, 0.4131], ["Si", 0.8799, 0.1189, 0.4145], ["Si", 0.6264, 0.87, 0.4154], ["Si", 0.8854, 0.6231, 0.4216], ["Si", 0.0006, 0.2486, 0.3681], ["Si", 0.256, 0.0056, 0.3691], ["Si", 0.999, 0.7477, 0.3701], ["Si", 0.2498, 0.4981, 0.3693], ["Si", 0.4991, 0.2475, 0.3701], ["Si", 0.7493, 0.998, 0.3694], ["Si", 0.4998, 0.7481, 0.3682], ["Si", 0.7564, 0.5043, 0.37], ["Si", 0.125, 0.125, 0.3222], ["Si", 0.375, 0.375, 0.3222], ["Si", 0.125, 0.625, 0.3222], ["Si", 0.375, 0.875, 0.3222], ["Si", 0.625, 0.125, 0.3222], ["Si", 0.875, 0.375, 0.3222], ["Si", 0.625, 0.625, 0.3222], ["Si", 0.875, 0.875, 0.3222], ["Si", 0.0, 0.0, 0.2762], ["Si", 0.25, 0.25, 0.2762], ["Si", 0.0, 0.5, 0.2762], ["Si", 0.25, 0.75, 0.2762], ["Si", 0.5, 0.0, 0.2762], ["Si", 0.75, 0.25, 0.2762], ["Si", 0.5, 0.5, 0.2762], ["Si", 0.75, 0.75, 0.2762], ["Si", 0.125, 0.375, 0.2301], ["Si", 0.375, 0.125, 0.2301], ["Si", 0.125, 0.875, 0.2301], ["Si", 0.375, 0.625, 0.2301], ["Si", 0.625, 0.375, 0.2301], ["Si", 0.875, 0.125, 0.2301], ["Si", 0.625, 0.875, 0.2301], ["Si", 0.875, 0.625, 0.2301], ["Si", 0.0, 0.25, 0.1841], ["Si", 0.25, 0.0, 0.1841], ["Si", 0.0, 0.75, 0.1841], ["Si", 0.25, 0.5, 0.1841], ["Si", 0.5, 0.25, 0.1841], ["Si", 0.75, 0.0, 0.1841], ["Si", 0.5, 0.75, 0.1841], ["Si", 0.75, 0.5, 0.1841], ["Si", 0.125, 0.125, 0.1381], ["Si", 0.375, 0.375, 0.1381], ["Si", 0.125, 0.625, 0.1381], ["Si", 0.375, 0.875, 0.1381], ["Si", 0.625, 0.125, 0.1381], ["Si", 0.875, 0.375, 0.1381], ["Si", 0.625, 0.625, 0.1381], ["Si", 0.875, 0.875, 0.1381], ["Si", 0.0, 0.0007, 0.0909], ["Si", 0.2517, 0.2506, 0.0888], ["Si", 0.004, 0.4963, 0.0917], ["Si", 0.2539, 0.7504, 0.0931], ["Si", 0.5011, 0.9994, 0.0903], ["Si", 0.7468, 0.2519, 0.0903], ["Si", 0.4999, 0.5005, 0.0892], ["Si", 0.7475, 0.7526, 0.0896], ["Si", 0.1349, 0.3832, 0.0409], ["Si", 0.3751, 0.1199, 0.0425], ["Si", 0.1298, 0.8736, 0.0476], ["Si", 0.3816, 0.638, 0.0438], ["Si", 0.6192, 0.3726, 0.0408], ["Si", 0.8802, 0.1319, 0.0441], ["Si", 0.6271, 0.8817, 0.04], ["Si", 0.8735, 0.6187, 0.0476], ["Si", 0.983, 0.2802, 0.9977], ["Si", 0.2616, 0.9789, 0.9967], ["Si", 0.0194, 0.7277, 0.0061], ["Si", 0.2386, 0.5423, 0.9958], ["Si", 0.5098, 0.2261, 0.9928], ["Si", 0.7398, 0.0294, 0.9966], ["Si", 0.4792, 0.783, 0.992], ["Si", 0.7692, 0.4814, 0.9981], ["O", 0.074, 0.0404, 0.7867], ["Zr", 0.3139, 0.8012, 0.5531], ["Sc", 0.6668, 0.1237, 0.5574], ["O", 0.2501, 0.437, 0.6135], ["Sc", 0.8598, 0.3473, 0.5513], ["Sc", 0.4081, 0.0221, 0.8555], ["O", 0.9422, 0.4285, 0.6068], ["O", 0.9837, 0.8663, 0.6981], ["O", 0.7659, 0.2417, 0.5989], ["Sc", 0.9116, 0.8656, 0.9099], ["Zr", 0.1124, 0.1331, 0.9028], ["O", 0.2865, 0.4728, 0.7029], ["O", 0.7886, 0.9938, 0.9448], ["O", 0.7392, 0.8366, 0.6737], ["O", 0.2475, 0.4111, 0.8709], ["O", 0.0108, 0.9958, 0.8732], ["O", 0.6003, 0.5174, 0.7256], ["O", 0.6285, 0.6192, 0.4717], ["O", 0.7835, 0.971, 0.753], ["Sc", 0.7104, 0.4814, 0.8874], ["Sc", 0.6104, 0.278, 0.6447], ["O", 0.5172, 0.8645, 0.8229], ["Sc", 0.0706, 0.7946, 0.6427], ["Sc", 0.892, 0.8583, 0.5552], ["O", 0.1955, 0.0331, 0.9515], ["O", 0.8084, 0.602, 0.6817], ["O", 0.8759, 0.3701, 0.4734], ["O", 0.7988, 0.7583, 0.8767], ["Zr", 0.1134, 0.8757, 0.8264], ["O", 0.4494, 0.9052, 0.5975], ["Zr", 0.6684, 0.1083, 0.901], ["O", 0.5922, 0.1322, 0.7609], ["O", 0.2256, 0.1432, 0.7202], ["O", 0.2781, 0.8961, 0.8533], ["Sc", 0.8863, 0.0293, 0.8093], ["O", 0.4346, 0.6923, 0.6641], ["Sc", 0.9235, 0.2874, 0.6526], ["O", 0.4309, 0.614, 0.7766], ["O", 0.0098, 0.2332, 0.5579], ["O", 0.8735, 0.3773, 0.9856], ["Sc", 0.8122, 0.9887, 0.647], ["O", 0.9106, 0.1189, 0.6813], ["O", 0.7536, 0.502, 0.5554], ["Zr", 0.4194, 0.12, 0.7272], ["Sc", 0.087, 0.0716, 0.5643], ["O", 0.0965, 0.5886, 0.8007], ["O", 0.541, 0.9749, 0.9044], ["Sc", 0.1968, 0.1909, 0.7955], ["O", 0.3256, 0.6591, 0.8596], ["O", 0.4943, 0.457, 0.5106], ["O", 0.3559, 0.091, 0.7916], ["O", 0.2579, 0.2855, 0.5144], ["O", 0.7212, 0.5315, 0.9501], ["O", 0.2216, 0.7244, 0.6025], ["O", 0.0746, 0.3514, 0.6859], ["Zr", 0.3975, 0.3162, 0.8789], ["Sc", 0.2412, 0.2943, 0.6697], ["O", 0.5276, 0.7356, 0.9417], ["Sc", 0.1349, 0.966, 0.7245], ["O", 0.8941, 0.4985, 0.8625], ["O", 0.767, 0.3248, 0.6901], ["O", 0.2724, 0.1599, 0.869], ["O", 0.8161, 0.1992, 0.7892], ["Sc", 0.1696, 0.5718, 0.8636], ["Sc", 0.1481, 0.3617, 0.562], ["O", 0.7521, 0.7874, 0.5137], ["O", 0.5301, 0.1738, 0.8596], ["O", 0.7475, 0.0025, 0.854], ["Sc", 0.4414, 0.5967, 0.9069], ["Zr", 0.2744, 0.5896, 0.6501], ["O", 0.4602, 0.9315, 0.7261], ["O", 0.7471, 0.2834, 0.8722], ["O", 0.7426, 0.9594, 0.5806], ["Sc", 0.6018, 0.9356, 0.768], ["O", 0.6402, 0.7601, 0.7461], ["Sc", 0.6242, 0.8179, 0.8823], ["O", 0.5613, 0.4504, 0.6227], ["Sc", 0.7873, 0.4722, 0.7317], ["Sc", 0.9163, 0.6664, 0.8317], ["O", 0.4461, 0.2901, 0.6985], ["Sc", 0.3589, 0.7669, 0.805], ["Zr", 0.614, 0.6113, 0.7891], ["O", 0.2135, 0.1907, 0.6066], ["O", 0.027, 0.2331, 0.9479], ["Zr", 0.9006, 0.3404, 0.8259], ["O", 0.5278, 0.4388, 0.8936], ["O", 0.046, 0.4698, 0.517], ["O", 0.7335, 0.2209, 0.5069], ["O", 0.392, 0.0716, 0.6583], ["O", 0.9864, 0.9636, 0.5104], ["O", 0.9471, 0.4105, 0.763], ["O", 0.3664, 0.8785, 0.9806], ["Sc", 0.419, 0.4339, 0.7486], ["O", 0.4601, 0.3484, 0.8064], ["O", 0.6635, 0.6861, 0.6048], ["Zr", 0.8389, 0.7922, 0.7321], ["O", 0.0418, 0.2353, 0.8437], ["O", 0.129, 0.1177, 0.4753], ["O", 0.2202, 0.3629, 0.7717], ["O", 0.2154, 0.8923, 0.6695], ["O", 0.6652, 0.1014, 0.668], ["O", 0.5495, 0.9991, 0.5157], ["Zr", 0.3705, 0.0916, 0.5937], ["Sc", 0.6249, 0.2644, 0.8109], ["O", 0.2106, 0.8353, 0.769], ["O", 0.7067, 0.436, 0.8012], ["O", 0.4426, 0.2517, 0.9451], ["O", 0.0526, 0.7417, 0.8718], ["O", 0.4731, 0.7016, 0.5484], ["O", 0.9375, 0.8371, 0.7962], ["O", 0.9512, 0.8016, 0.967], ["O", 0.8166, 0.6347, 0.7733], ["O", 0.5197, 0.1968, 0.5867], ["O", 0.6353, 0.1371, 0.9767], ["O", 0.1167, 0.6315, 0.6821], ["Sc", 0.843, 0.5837, 0.6119], ["O", 0.2518, 0.9819, 0.5544], ["Zr", 0.577, 0.5376, 0.5659], ["Sc", 0.6034, 0.8303, 0.5658], ["Sc", 0.6233, 0.669, 0.6764], ["O", 0.5999, 0.6375, 0.8578], ["O", 0.9888, 0.9582, 0.6039], ["O", 0.3787, 0.8682, 0.476], ["Zr", 0.1129, 0.4838, 0.7409], ["Sc", 0.7627, 0.1513, 0.7228], ["O", 0.2138, 0.7245, 0.5029], ["Sc", 0.394, 0.8775, 0.6659], ["O", 0.1183, 0.6295, 0.9837], ["O", 0.3116, 0.5308, 0.9484], ["O", 0.9476, 0.7209, 0.5943]]}, "structure_after_r2scan": {"lattice_angstrom": [[10.88, 0.0, 0.0], [0.0, 10.88, 0.0], [0.0, 0.0, 29.548]], "sites_fractional": [["Si", 0.0176, 0.0153, 0.4598], ["Si", 0.2229, 0.2254, 0.4642], ["Si", 0.9864, 0.4647, 0.4661], ["Si", 0.2647, 0.7657, 0.4548], ["Si", 0.4808, 0.968, 0.4664], ["Si", 0.7663, 0.264, 0.4561], ["Si", 0.5176, 0.5094, 0.4603], ["Si", 0.7188, 0.7261, 0.4646], ["Si", 0.1241, 0.3678, 0.4157], ["Si", 0.3763, 0.1211, 0.4215], ["Si", 0.1245, 0.8774, 0.4126], ["Si", 0.3744, 0.6176, 0.4148], ["Si", 0.6234, 0.3728, 0.4131], ["Si", 0.8741, 0.119, 0.4139], ["Si", 0.6211, 0.8693, 0.4165], ["Si", 0.8799, 0.624, 0.4233], ["Si", 0.9984, 0.2475, 0.3679], ["Si", 0.2534, 0.0039, 0.369], ["Si", 0.9964, 0.7466, 0.3704], ["Si", 0.2468, 0.4962, 0.3689], ["Si", 0.496, 0.2454, 0.37], ["Si", 0.7457, 0.9954, 0.3691], ["Si", 0.4975, 0.7468, 0.3683], ["Si", 0.7543, 0.5031, 0.3703], ["Si", 0.125, 0.125, 0.3222], ["Si", 0.375, 0.375, 0.3222], ["Si", 0.125, 0.625, 0.3222], ["Si", 0.375, 0.875, 0.3222], ["Si", 0.625, 0.125, 0.3222], ["Si", 0.875, 0.375, 0.3222], ["Si", 0.625, 0.625, 0.3222], ["Si", 0.875, 0.875, 0.3222], ["Si", 0.0, 0.0, 0.2762], ["Si", 0.25, 0.25, 0.2762], ["Si", 0.0, 0.5, 0.2762], ["Si", 0.25, 0.75, 0.2762], ["Si", 0.5, 0.0, 0.2762], ["Si", 0.75, 0.25, 0.2762], ["Si", 0.5, 0.5, 0.2762], ["Si", 0.75, 0.75, 0.2762], ["Si", 0.125, 0.375, 0.2301], ["Si", 0.375, 0.125, 0.2301], ["Si", 0.125, 0.875, 0.2301], ["Si", 0.375, 0.625, 0.2301], ["Si", 0.625, 0.375, 0.2301], ["Si", 0.875, 0.125, 0.2301], ["Si", 0.625, 0.875, 0.2301], ["Si", 0.875, 0.625, 0.2301], ["Si", 0.0, 0.25, 0.1841], ["Si", 0.25, 0.0, 0.1841], ["Si", 0.0, 0.75, 0.1841], ["Si", 0.25, 0.5, 0.1841], ["Si", 0.5, 0.25, 0.1841], ["Si", 0.75, 0.0, 0.1841], ["Si", 0.5, 0.75, 0.1841], ["Si", 0.75, 0.5, 0.1841], ["Si", 0.125, 0.125, 0.1381], ["Si", 0.375, 0.375, 0.1381], ["Si", 0.125, 0.625, 0.1381], ["Si", 0.375, 0.875, 0.1381], ["Si", 0.625, 0.125, 0.1381], ["Si", 0.875, 0.375, 0.1381], ["Si", 0.625, 0.625, 0.1381], ["Si", 0.875, 0.875, 0.1381], ["Si", 0.0018, 0.9987, 0.0917], ["Si", 0.252, 0.25, 0.0888], ["Si", 0.0074, 0.4934, 0.0919], ["Si", 0.2551, 0.7492, 0.0935], ["Si", 0.5014, 0.9986, 0.0897], ["Si", 0.7515, 0.2465, 0.091], ["Si", 0.5011, 0.4998, 0.0905], ["Si", 0.7501, 0.7485, 0.0902], ["Si", 0.1329, 0.3775, 0.0399], ["Si", 0.3759, 0.1232, 0.0413], ["Si", 0.1298, 0.8721, 0.0485], ["Si", 0.3826, 0.6342, 0.0452], ["Si", 0.625, 0.3716, 0.0444], ["Si", 0.884, 0.1253, 0.0437], ["Si", 0.6255, 0.8717, 0.0409], ["Si", 0.8818, 0.6194, 0.0482], ["Si", 0.9834, 0.2706, 0.9952], ["Si", 0.2611, 0.9767, 0.9987], ["Si", 0.0268, 0.726, 0.0049], ["Si", 0.2432, 0.5354, 0.998], ["Si", 0.5245, 0.2283, 0.9953], ["Si", 0.7412, 0.016, 0.9995], ["Si", 0.4758, 0.7762, 0.9923], ["Si", 0.7767, 0.4769, 0.0033], ["O", 0.0449, 0.0278, 0.7785], ["Zr", 0.2966, 0.7987, 0.5525], ["Sc", 0.6592, 0.1171, 0.5565], ["O", 0.2384, 0.4393, 0.6098], ["Sc", 0.8459, 0.3541, 0.5509], ["Sc", 0.3851, 0.0364, 0.8558], ["O", 0.9071, 0.4346, 0.6107], ["O", 0.9308, 0.8596, 0.6919], ["O", 0.7525, 0.2388, 0.5982], ["Sc", 0.893, 0.8599, 0.9101], ["Zr", 0.1151, 0.1108, 0.9004], ["O", 0.2666, 0.4669, 0.6996], ["O", 0.772, 0.9809, 0.9459], ["O", 0.6874, 0.8318, 0.6799], ["O", 0.2875, 0.4605, 0.8681], ["O", 0.9776, 0.991, 0.8709], ["O", 0.5811, 0.5036, 0.7249], ["O", 0.6178, 0.6174, 0.4738], ["O", 0.7586, 0.9609, 0.7535], ["Sc", 0.7196, 0.447, 0.9007], ["Sc", 0.6022, 0.2703, 0.6434], ["O", 0.486, 0.8979, 0.8222], ["Sc", 0.0456, 0.7883, 0.6441], ["Sc", 0.8765, 0.8592, 0.5549], ["O", 0.1905, 0.0253, 0.9539], ["O", 0.7857, 0.6082, 0.6858], ["O", 0.8666, 0.3694, 0.474], ["O", 0.7762, 0.7515, 0.877], ["Zr", 0.0991, 0.87, 0.8215], ["O", 0.4285, 0.899, 0.598], ["Zr", 0.6418, 0.1085, 0.9075], ["O", 0.5712, 0.1279, 0.7566], ["O", 0.1957, 0.1478, 0.7169], ["O", 0.2157, 0.9666, 0.8594], ["Sc", 0.8571, 0.01, 0.813], ["O", 0.4051, 0.6917, 0.6666], ["Sc", 0.9108, 0.2793, 0.6463], ["O", 0.4048, 0.5899, 0.7758], ["O", 0.9937, 0.2378, 0.5686], ["O", 0.8727, 0.3701, 0.9839], ["Sc", 0.79, 0.9657, 0.6508], ["O", 0.9074, 0.106, 0.6836], ["O", 0.7322, 0.5017, 0.5556], ["Zr", 0.3905, 0.1138, 0.7261], ["Sc", 0.0712, 0.0708, 0.5628], ["O", 0.0716, 0.5746, 0.7969], ["O", 0.5124, 0.981, 0.9071], ["Sc", 0.1644, 0.1873, 0.7883], ["O", 0.2968, 0.7012, 0.8631], ["O", 0.4803, 0.4521, 0.509], ["O", 0.3319, 0.1163, 0.7915], ["O", 0.2549, 0.2788, 0.514], ["O", 0.7209, 0.5337, 0.9574], ["O", 0.2052, 0.7343, 0.6056], ["O", 0.0601, 0.3432, 0.6809], ["Zr", 0.4071, 0.3294, 0.8778], ["Sc", 0.2303, 0.2919, 0.6651], ["O", 0.5145, 0.7323, 0.9407], ["Sc", 0.0579, 0.0125, 0.7098], ["O", 0.8741, 0.4866, 0.8625], ["O", 0.7552, 0.3134, 0.6889], ["O", 0.2755, 0.1915, 0.8814], ["O", 0.8029, 0.182, 0.7908], ["Sc", 0.1592, 0.5853, 0.8562], ["Sc", 0.1451, 0.3545, 0.56], ["O", 0.7359, 0.7853, 0.5158], ["O", 0.5174, 0.1749, 0.8578], ["O", 0.7157, 0.9935, 0.857], ["Sc", 0.4196, 0.6012, 0.9028], ["Zr", 0.2537, 0.5873, 0.6488], ["O", 0.4275, 0.928, 0.7244], ["O", 0.7412, 0.2685, 0.8754], ["O", 0.7264, 0.9507, 0.5837], ["Sc", 0.5758, 0.9274, 0.7633], ["O", 0.6049, 0.7426, 0.7533], ["Sc", 0.603, 0.8307, 0.8788], ["O", 0.541, 0.4365, 0.6213], ["Sc", 0.7707, 0.4626, 0.7302], ["Sc", 0.8898, 0.6603, 0.833], ["O", 0.4207, 0.2803, 0.6964], ["Sc", 0.372, 0.7507, 0.8045], ["Zr", 0.5893, 0.5664, 0.7936], ["O", 0.2069, 0.1917, 0.6033], ["O", 0.026, 0.2178, 0.9462], ["Zr", 0.8897, 0.3313, 0.824], ["O", 0.5398, 0.4599, 0.8899], ["O", 0.0318, 0.4616, 0.5189], ["O", 0.7279, 0.2175, 0.5069], ["O", 0.3637, 0.0656, 0.6562], ["O", 0.9699, 0.9669, 0.51], ["O", 0.9351, 0.3937, 0.7595], ["O", 0.3644, 0.8748, 0.984], ["Sc", 0.393, 0.4209, 0.7477], ["O", 0.475, 0.3685, 0.8067], ["O", 0.6352, 0.6775, 0.6084], ["Zr", 0.8038, 0.775, 0.7344], ["O", 0.0384, 0.2314, 0.8404], ["O", 0.1148, 0.1217, 0.4783], ["O", 0.2101, 0.3612, 0.7705], ["O", 0.1711, 0.9022, 0.6739], ["O", 0.6596, 0.0915, 0.6678], ["O", 0.5356, 0.9966, 0.5176], ["Zr", 0.3599, 0.0855, 0.5906], ["Sc", 0.6187, 0.2459, 0.8088], ["O", 0.2174, 0.8088, 0.7787], ["O", 0.7082, 0.4076, 0.7962], ["O", 0.4984, 0.2545, 0.9415], ["O", 0.0348, 0.7349, 0.8677], ["O", 0.4534, 0.6958, 0.5496], ["O", 0.9143, 0.8225, 0.7941], ["O", 0.9589, 0.7981, 0.9649], ["O", 0.7851, 0.6184, 0.7766], ["O", 0.5132, 0.1848, 0.5878], ["O", 0.6407, 0.1279, 0.9837], ["O", 0.0953, 0.6268, 0.6817], ["Sc", 0.8102, 0.5871, 0.6146], ["O", 0.2344, 0.9787, 0.5538], ["Zr", 0.5545, 0.5302, 0.5656], ["Sc", 0.585, 0.8225, 0.5687], ["Sc", 0.5878, 0.6658, 0.682], ["O", 0.5485, 0.6689, 0.8484], ["O", 0.9761, 0.9581, 0.6029], ["O", 0.3698, 0.8642, 0.4778], ["Zr", 0.0951, 0.4773, 0.7377], ["Sc", 0.7505, 0.143, 0.7232], ["O", 0.2014, 0.72, 0.5021], ["Sc", 0.35, 0.8758, 0.6657], ["O", 0.1283, 0.6282, 0.984], ["O", 0.325, 0.5129, 0.9532], ["O", 0.9178, 0.7234, 0.5971]]}, "definitions": "The barrier for holes is the channel's valence edge less the insulator's, and that for electrons is the insulator's conduction edge less the channel's. By our own rule, the glass's valence edge passes over one filled level for every 20 anions, which in oxides usually puts it 0.2 to 0.7 eV under the highest, and with nitrogen can put it further. Its conduction edge passes over up to as many empty levels that are spread over fewer than ten atoms.", "run_times": ["r²SCAN and HSE06 on the channel's crystal in our DFT code (8 atoms): 26 s on 16 vCPUs (Intel Xeon).", "melt, quench and vibrations of the glass with PET-MAD, 6 runs (106 atoms): 1,448 to 1,593 s each on 4 vCPUs (AMD EPYC, Intel Xeon).", "r²SCAN relaxation of the glass in our DFT code, 6 runs (106 atoms): 140 to 406 s each on 16 vCPUs (AMD EPYC, Intel Xeon).", "levels of the glass in our DFT code, once with HSE06 and twice with dielectric-dependent PBE0, 6 runs (106 atoms): 230 to 471 s each on 16 vCPUs (AMD EPYC, Intel Xeon).", "melt and quench of the insulator on the channel with PET-MAD, 10 runs (218 atoms): 555 to 1,508 s each on 16 vCPUs (AMD EPYC, Intel Xeon).", "r²SCAN relaxation of the stack in our DFT code, 10 runs (218 atoms): 106 to 323 s each on 16 vCPUs (AMD EPYC, Intel Xeon)."]}